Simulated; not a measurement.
{"formula": "Cs3TaS4", "space_group": "Pnma", "property": "lattice thermal conductivity", "of": {"temperature_K": 300}, "method": {"name": "the phonons' Boltzmann equation with three-phonon, four-phonon and isotope scattering, and wave-like tunnelling between branches, on forces from r²SCAN+rVV10", "program": "The DFT code, phono3py 4.13 and FourPhonon 1.3, with our own scripts for the force constants", "known_error": "In our test of r²SCAN near 300 K on 7 crystals with such strongly damped phonons, it was typically a factor of 1.4 from the measured value, and mostly too low."}, "notes": ["The conductivity is a mean over directions, for the perfect lattice as it is at 0 K, whether or not that survives to this temperature.", "The force constants were fitted to the forces in 46 randomly displaced supercells, with Born charges found by perturbation theory with r²SCAN.", "The strongest bonds set the cubic forces' share, which says little of a loosely held atom.", "The carriers' medians are weighted by the heat that each mode carries, and that of the free path needn't be the product of the other two. These medians follow whichever modes still carry the heat, so more scattering can raise them.", "Branches are counted from the lowest at each wavevector.", "The phonons' mesh has 125 wavevectors, and a listed mode's share of the heat is that of all its equivalent wavevectors together. The modes nearest Γ also stand for the longer waves that the mesh misses, so their shares, and those of the lowest frequencies, depend on the mesh. The four-phonon rates are sampled at random, so the lifetime and share of a mode that is scattered mostly that way can be far off.", "Tunnelling between branches is in the conductivity, and is left out of the shares of the heat and of the medians.", "An element's sites are numbered in the order in which the structure lists them.", "Wavevectors q are in the reciprocal axes of the conventional cell.", "The values leave out spin–orbit coupling.", "The remaining notes are on the crystal's structure and ground state.", "The gap in r²SCAN+rVV10 is typically 20 to 30% too narrow, by our tests."], "caution": "Some of these results are doubtful; see the notes after them.", "values": {"conductivity_W_per_m_K": 0.27, "conductivity_by_axis_W_per_m_K": {"a": 0.26, "b": 0.29, "c": 0.25}, "isotopically_pure_conductivity_W_per_m_K": 0.27, "conductivity_in_100_nm_grains_W_per_m_K": 0.25, "conductivity_by_axis_within_one_100_nm_grain_W_per_m_K": {"a": 0.24, "b": 0.28, "c": 0.23}, "frequency_below_which_heat_is_carried_in_100_nm_grains_cm-1": {"50%": 26, "90%": 74}, "percent_of_heat_by_the_lowest_three_branches_in_100_nm_grains": 44, "lattice_thermal_diffusivity_mm2_per_s": 0.24, "isochoric_heat_capacity_MJ_per_m3_K": 1.1, "heat_carriers": {"median_free_path_nm": 2.8, "median_speed_km_per_s": 1.0, "median_lifetime_ps": 2.9, "percent_of_heat_capacity_that_carries_half_the_heat": 1.2}, "frequency_below_which_heat_is_carried_cm-1": {"50%": 22, "90%": 71}, "percent_of_heat_by_frequency_cm-1": {"0 to 10": 16, "10 to 20": 29, "20 to 30": 15, "30 to 40": 12, "40 to 50": 8, "50 to 60": 5, "60 to 70": 4, "70 to 80": 3, "80 to 90": 2, "over 90": 5}, "percent_of_heat_by_branch": {"1": 9, "2": 24, "3": 16, "4": 7, "5": 3, "6": 1, "7 to 96": 39}, "modes_that_carry_the_most_heat": [{"branch": 2, "at": "q = (0, 0, 1/5)", "equivalent_wavevectors": 2, "frequency_cm-1": 9, "speed_km_per_s": 1.3, "lifetime_ps": 48, "percent_of_heat": 7.2}, {"branch": 2, "at": "q = (1/5, 0, 0)", "equivalent_wavevectors": 2, "frequency_cm-1": 9, "speed_km_per_s": 1.3, "lifetime_ps": 42, "percent_of_heat": 6.5}, {"branch": 3, "at": "q = (0, 0, 1/5)", "equivalent_wavevectors": 2, "frequency_cm-1": 18, "speed_km_per_s": 2.5, "lifetime_ps": 7.8, "percent_of_heat": 4.4}, {"branch": 3, "at": "q = (0, 1/5, 0)", "equivalent_wavevectors": 2, "frequency_cm-1": 14, "speed_km_per_s": 2.3, "lifetime_ps": 8.9, "percent_of_heat": 3.3}, {"branch": 4, "at": "q = (1/5, 0, 0)", "equivalent_wavevectors": 2, "frequency_cm-1": 18, "speed_km_per_s": 2.5, "lifetime_ps": 5.9, "percent_of_heat": 3.3}, {"branch": 2, "at": "q = (1/5, 0, 1/5)", "equivalent_wavevectors": 4, "frequency_cm-1": 15, "speed_km_per_s": 1.5, "lifetime_ps": 8.2, "percent_of_heat": 2.6}, {"branch": 3, "at": "q = (1/5, 0, 2/5)", "equivalent_wavevectors": 4, "frequency_cm-1": 22, "speed_km_per_s": 1.4, "lifetime_ps": 6.8, "percent_of_heat": 1.4}, {"branch": 3, "at": "q = (2/5, 0, 1/5)", "equivalent_wavevectors": 4, "frequency_cm-1": 21, "speed_km_per_s": 1.4, "lifetime_ps": 7.1, "percent_of_heat": 1.4}], "heat_capacity_weighted_anharmonic_linewidth_percent_of_frequency": 7.6, "cubic_forces_at_classical_thermal_displacements_percent_of_harmonic": 20, "four_phonon_percent_of_heat_carrying_phonons_scattering": 26, "tunnelling_percent_of_conductivity": 50}, "structure": {"cell": {"a": 9.91, "b": 11.494, "c": 9.93}, "sites": [["Cs", "4c", 0.1492, 0.25, 0.0872], ["Cs", "8d", 0.0461, 0.5393, 0.2915], ["Ta", "4c", 0.2222, 0.25, 0.5179], ["S", "4c", 0.0095, 0.25, 0.43], ["S", "4c", 0.2076, 0.25, 0.7461], ["S", "8d", 0.1678, 0.5861, 0.9522]], "relaxed_in": "r²SCAN+rVV10", "starting_structure": "a measured one from the Crystallography Open Database"}, "ground_state": {"method": "r²SCAN+rVV10", "program": "dft", "energy_above_hull_meV_per_atom": 0, "magnetic_order": "none"}, "notes_on_the_results": {"notes": ["The conductivity would be 30% higher without four-phonon scattering, and unchanged in the relaxation-time approximation.", "Our own correction for the longest sound waves, which phono3py's mesh samples poorly, gives 8% of the conductivity.", "The grains' walls are taken to scatter every phonon. The conductivity in grains includes 0.13 W/(m K) of tunnelling, which was calculated again with the walls' scattering added to the modes' widths. The values by axis within one grain include tunnelling.", "Tunnelling isn't calculated again for the mean values without four-phonon scattering and with one isotope of each element, but is held at 0.13 W/(m K).", "By the fitted force constants, the lowest optical mode at Γ is 18 cm⁻¹, moving the atoms mostly along b, with 75% of its kinetic energy on Cs (58% on Cs1 and 17% on Cs2), 13% on Ta and 12% on S (11% on S3); and the lowest mode of the waves that double the cell, at q = (1/2, 0, 1/2), is 14 cm⁻¹, moving the atoms mostly along b, with 67% of its kinetic energy on Cs (45% on Cs1 and 22% on Cs2), 16% on Ta and 16% on S (14% on S3). Under 40 cm⁻¹ the fit can be off by tens of cm⁻¹, and can hide a weak instability. A mode can be low because its atoms are heavy, so these shares needn't show which atom is held most loosely.", "At 300 K its phonons are strongly damped. Heat then also shifts their frequencies, which is left out, and can change the value by a third or more.", "A separate calculation of its harmonic spectrum, by frozen waves, found no imaginary mode at its own wavevectors."]}, "run_times": {"this_property": ["Drawing of randomly displaced supercells: 2 s on 4 vCPUs (AMD EPYC).", "r²SCAN+rVV10 single point, 50 runs: from 19 s (128 atoms, 2 k-points) to 84 s (160 atoms, 4 k-points) on 16 vCPUs (AMD EPYC), summing to 34 min.", "r²SCAN DFPT permittivity and Born charges with their ground state (32 atoms, 8 k-points, further k-points of its own for the field's response): 60 s on 16 vCPUs (AMD EPYC).", "phono3py and FourPhonon, phonon Boltzmann transport with three-phonon scattering and randomly sampled four-phonon processes, after a fit of force constants to given forces (32 atoms, 125 three-phonon q-points): 4.6 min on 16 vCPUs (AMD EPYC).", "Together these used 10 vCPU-hours."]}}